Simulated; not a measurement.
{"formula": "Mo6FeNi3N2", "space_group": "P2_1", "property": "relaxed structure and formation energy", "method": {"name": "r²SCAN", "program": "dft", "known_error": "On magnetic metals in our tests, it missed measured formation enthalpies by 0.08 eV per atom and volumes by 2% on average. Its competing phases and elements may have used any of our builds. Put on one zero, their energies agreed within 0.13 meV per atom in nine of ten, but about one magnetic run in fifty ended in another state."}, "notes": ["A learned potential took the relaxation's first steps, and DFT finished it. No distortion of lower symmetry was looked for, except any that an order of spins or orbitals brings, so the crystal may be unstable against one.", "The hull is built from a list of measured and predicted phases of these elements, in the same method. Most of those were relaxed by a learned potential and then loosely by DFT, which in a few left the potential's cell as it was.", "In our tests the cohesive energies of 22 transition metals missed by 0.4 eV per atom on average, and a compound carries its elements' errors in proportion.", "The states at the Fermi level are averaged over about 0.1 eV.", "A label such as Mo1 counts that element's sites, in the structure's order.", "Our list of phases has no other structure of this formula, so none was compared.", "The relaxed crystal is itself among the listed phases, one from the Materials Project.", "r²SCAN can give a metal moments that are too large, or that the real one lacks, and can choose the wrong order."], "values": {"formation_energy_eV_per_atom": -0.233, "energy_above_hull_meV_per_atom": 20, "cohesive_energy_eV_per_atom": 5.4, "band_gap_eV": 0.0, "states_at_fermi_level_per_eV_per_atom": 0.59, "unenhanced_sommerfeld_coefficient_mJ_per_K2_per_mol_of_atoms": 1.39, "density_g_per_cm3": 9.49, "volume_Å3_per_atom": 12.19, "magnetic_order": "ferromagnetic", "kind_of_order_is_decided_in_this_method": true, "net_moment_μB_per_formula_unit": 2.66, "dimensions_of_bonding": 3, "is_polar": true, "nearest_neighbours_Å": {"Mo–N": 2.08, "Fe–Ni": 2.45, "Ni–Ni": 2.47}, "neighbours": {"Mo1, Mo4 and Mo5": "2 N at 2.08 to 2.09 Å (155° apart), 4 Ni at 2.70 to 2.84 Å, 2 Fe at 2.67 to 2.90 Å and 6 Mo at 2.75 to 2.83 Å", "Mo2, Mo3 and Mo6": "2 N at 2.08 to 2.09 Å (154 to 155° apart), 5 Ni at 2.71 to 2.84 Å, 6 Mo at 2.75 to 2.83 Å and 1 Fe at 2.71 to 2.87 Å", "Fe": "3 Ni (1 at 2.45, 1 at 2.46 and 1 at 2.48 Å) and 9 Mo at 2.67 to 2.90 Å", "Ni1": "2 Ni at 2.47 Å, 1 Fe at 2.48 Å and 9 Mo at 2.72 to 2.78 Å [icosahedron]", "Ni2": "3 Ni at 2.47 Å and 9 Mo at 2.70 to 2.84 Å", "Ni3": "2 Fe at 2.45 and 2.46 Å, 1 Ni at 2.47 Å and 9 Mo at 2.73 to 2.84 Å", "N1 and N2": "6 Mo at 2.08 to 2.09 Å"}, "lowest_mixture_of_other_formulas": [{"formula": "Mo3Ni2N", "space_group": "P4_132", "share_of_atoms": 0.719, "formation_energy_eV_per_atom": -0.274, "structure_is_from": "the Materials Project"}, {"formula": "Mo", "share_of_atoms": 0.102}, {"formula": "Fe8Ni", "space_group": "I4/mmm", "share_of_atoms": 0.094, "formation_energy_eV_per_atom": -0.044, "structure_is_from": "Alexandria"}, {"formula": "Mo5N6", "space_group": "P6_3/mcm", "share_of_atoms": 0.086, "formation_energy_eV_per_atom": -0.595, "structure_is_by_analogy": true}], "energy_above_that_mixture_meV_per_atom": 20}, "structure": {"cell": {"a": 6.634, "b": 6.629, "c": 6.651, "beta": 89.99}, "sites": [["Mo", "2a", 0.0408, 0, 0.4464], ["Mo", "2a", 0.1252, 0.6672, 0.1992], ["Mo", "2a", 0.1991, 0.4141, 0.8796], ["Mo", "2a", 0.2999, 0.3209, 0.3774], ["Mo", "2a", 0.3702, 0.0664, 0.707], ["Mo", "2a", 0.4498, 0.7447, 0.9545], ["Fe", "2a", 0.3234, 0.6906, 0.5707], ["Ni", "2a", 0.0647, 0.8034, 0.815], ["Ni", "2a", 0.1817, 0.0504, 0.0681], ["Ni", "2a", 0.4321, 0.9355, 0.3171], ["N", "2a", 0.1245, 0.2435, 0.6265], ["N", "2a", 0.3755, 0.4919, 0.1256]], "relaxed_in": "r²SCAN", "before_relaxation": {"source": "a calculated one from the Materials Project", "space_group": "P2_1", "cell": {"a": 6.666, "b": 6.67, "c": 6.675, "beta": 90.15}, "sites": [["Mo", "2a", 0.0429, 0, 0.4487], ["Mo", "2a", 0.1262, 0.6702, 0.2013], ["Mo", "2a", 0.2005, 0.4189, 0.877], ["Mo", "2a", 0.3003, 0.3241, 0.3781], ["Mo", "2a", 0.3728, 0.0708, 0.7041], ["Mo", "2a", 0.4497, 0.7472, 0.9525], ["Fe", "2a", 0.3212, 0.6932, 0.57], ["Ni", "2a", 0.0656, 0.8063, 0.8151], ["Ni", "2a", 0.1825, 0.0546, 0.0672], ["Ni", "2a", 0.4343, 0.9378, 0.3175], ["N", "2a", 0.125, 0.2463, 0.6256], ["N", "2a", 0.3751, 0.4956, 0.1249]]}}, "notes_on_the_results": {"notes": ["The formation energy is relative to bcc Mo, ferromagnetic bcc Fe, ferromagnetic fcc Ni and N₂ molecules."]}, "run_times": {"relaxation_and_ground_state": ["The learned potential PET-OMat, first guess at the structure, which DFT may not use (24 atoms): 13 s on 4 vCPUs (AMD EPYC).", "r²SCAN single point (24 atoms, 36 k-points, spin-polarised): 91 s on 4 vCPUs (Intel Xeon).", "r²SCAN single point, 17 runs: from 12 s (24 atoms, 108 k-points, light settings) to 6.6 min (48 atoms, 160 k-points, spin-polarised) on 16 vCPUs, summing to 29 min.", "r²SCAN relaxation, 2 runs (spin-polarised): 64 s (24 atoms, 128 k-points, 6 steps) and 81 s (48 atoms, 64 k-points, 4 steps) on 16 vCPUs (AMD EPYC).", "r²SCAN single point with band energies (24 atoms, 320 k-points, bands at 236 k-points, spin-polarised): 2.2 min on 16 vCPUs (AMD EPYC).", "Together these used 9.1 vCPU-hours."]}}